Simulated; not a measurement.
{"formula": "BiS2", "space_group": "P2_1", "property": "surface energy and band edges", "of": {"face": "(1 0 0)", "termination": "S, with S at 0.20 Å and BiS at 0.52 Å beneath it as cut"}, "method": {"name": "r²SCAN+rVV10 on a slab, with HSE06 for the band edges that are marked so", "program": "dft", "known_error": "In our tests on ten faces, ionisation energies were on average 0.4 eV off in HSE06 and 0.8 in r²SCAN, and up to 1.1 and 1.7 too low (MgO), and seven faces' affinities 0.3 and 0.4 eV off on average, and up to 0.9 and 1.2; the surface energy is untested."}, "notes": ["The band edges are the crystal's own, and leave out the face's states in the gap.", "Layers, chains or molecules can stay where the learned potential left them, with forces under the limit, so the outer atoms' moves are unsure.", "The slab is bare and stoichiometric. A learned potential (PET-OMat) chose its cut and starting positions, from which r²SCAN+rVV10 relaxed it, with its middle held. A reconstruction may have been missed.", "The remaining notes are on the crystal's structure and ground state.", "Without spin–orbit coupling, the gap in r²SCAN+rVV10 of a compound of Pb, Bi or Po can be far wider than the real one, as it is in PbTe and Bi₂Te₃.", "With spin–orbit coupling a gap in r²SCAN+rVV10 is usually too narrow, so it needn't be nearer the real one than the gap without."], "caution": "The crystal's structure or ground state is in some doubt; see the notes after the results.", "structure": {"cell": {"a": 4.028, "b": 10.156, "c": 7.313, "beta": 106.03}, "sites": [["Bi", "2a", 0.0583, 0, 0.1192], ["Bi", "2a", 0.2796, 0.7647, 0.5584], ["S", "2a", 0.0838, 0.2538, 0.1693], ["S", "2a", 0.2958, 0.509, 0.591], ["S", "2a", 0.37, 0.2277, 0.7403], ["S", "2a", 0.4186, 0.0368, 0.8396]], "relaxed_in": "r²SCAN+rVV10", "starting_structure": "a guess, made by putting other elements into another crystal's structure, and relaxing or resizing it with learned potentials", "slab": {"atoms": 60, "thickness_A": 19.4, "surface_cell": {"a": 7.31, "b": 10.16, "gamma": 90.0}}}, "values": {"surface_energy_J_per_m2": 0.56, "ionisation_energy_eV": 5.75, "electron_affinity_eV": 4.6, "ionisation_energy_hse06_eV": 5.99, "electron_affinity_hse06_eV": 4.47, "gap_at_face_eV": 1.01, "filled_surface_states_above_valence_top_eV": 0.14, "tensile_surface_stress_averaged_over_directions_N_per_m": 0.0, "outer_atoms_move_out_from_slab_middle_A": {"S": -0.1}}, "ground_state": {"method": "r²SCAN+rVV10", "program": "dft", "energy_above_hull_meV_per_atom": 22, "magnetic_order": "none"}, "notes_on_the_results": {"notes": ["The cut breaks 10.8 Bi–S (2.78 to 2.93 Å) bonds per nm², besides 2.7 Bi–S (3.36 Å) contacts, for the two new faces together.", "The values leave out spin–orbit coupling, which takes the crystal's gap from 1.15 to 0.67 eV, and can move both band edges.", "Another cut of this face gives 0.56 J/m².", "The remaining notes are on the crystal's structure and ground state.", "The crystal's structure is within 0.1 Å of space group Cmc2_1.", "Another structure of this formula, one from the Materials Project in space group C2/m, lies 11 meV per atom below the crystal."]}, "run_times": {"this_property": ["The learned potential PET-OMat, first guess at the structure, which DFT may not use (12 atoms): 9 s on 4 vCPUs (AMD EPYC).", "The learned potential PET-OMat, screening and relaxations of candidate slabs, 4 runs (at most 128 atoms): from 51 s (1 face) to 7.6 min (14 faces) on 16 vCPUs, summing to 11 min.", "r²SCAN+rVV10 single point, 16 runs: from 9 s (12 atoms, 132 k-points) to 46 s (72 atoms, 12 k-points, cell with vacuum) on 16 vCPUs (AMD EPYC), summing to 5.6 min.", "r²SCAN+rVV10 single point, 5 runs: from 9 s (12 atoms, 45 k-points) to 27 s (24 atoms, 8 k-points, cell with vacuum) on 4 vCPUs, summing to 86 s.", "r²SCAN+rVV10 relaxation in a fixed cell, 10 runs (cell with vacuum): from 20 s (24 atoms, 8 k-points, 8 steps) to 81 s (48 atoms, 4 k-points, 8 steps) on 16 vCPUs (AMD EPYC), summing to 7.7 min.", "r²SCAN+rVV10 single point with band energies, 5 runs (cell with vacuum): from 33 s (36 atoms, 21 k-points, bands at 21 k-points) to 90 s (72 atoms, 12 k-points, bands at 12 k-points) on 16 vCPUs (AMD EPYC), summing to 5.3 min.", "r²SCAN+rVV10 single point with band energies, 2 runs (12 atoms, bands at 1 k-point): 8 s (24 k-points) and 10 s (56 k-points) on 4 vCPUs (AMD EPYC).", "HSE06 single point with band energies (12 atoms, 56 k-points, bands at 4 k-points): 42 s on 16 vCPUs (AMD EPYC).", "HSE06 single point, 5 runs (cell with vacuum): from 47 s (36 atoms, 4 k-points) to 87 s (48 atoms, 4 k-points) on 16 vCPUs (AMD EPYC), summing to 5.4 min.", "Together these used 9.6 vCPU-hours.", "These runs were for 6 cuts of its faces together."]}}